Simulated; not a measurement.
{"formula": "RbK2Ag3Bi2", "space_group": "R-3m", "property": "spin–orbit splittings at the band edges", "method": {"name": "r²SCAN with spin–orbit coupling", "program": "dft", "known_error": "In our tests on 11 semiconductors with no atom heavier than tellurium, r²SCAN's split-off energies were typically 5% under the measured ones (in Carrier and Wei, arXiv:cond-mat/0403409), while its gaps are usually too narrow, and its spin splittings have had only one test against measurement (Sakano et al., arXiv:1205.3005)."}, "notes": ["The bands, and so the gap, were made self-consistent with spin–orbit coupling, with no atom moved.", "The crystal has an inversion, which with time reversal keeps every level twofold, so no band's spins are split.", "Coordinates of k are in the reciprocal axes of the conventional cell.", "The remaining notes are on the crystal's structure and ground state.", "The gap in r²SCAN+rVV10 is typically 20 to 30% too narrow, by our tests.", "With spin–orbit coupling a gap in r²SCAN+rVV10 is usually too narrow, so it needn't be nearer the real one than the gap without."], "structure": {"cell": {"a": 6.173, "c": 23.08}, "sites": [["Rb", "3a", 0, 0, 0], ["K", "6c", 0, 0, 0.4163], ["Ag", "9d", 0.5, 0, 0.5], ["Bi", "6c", 0, 0, 0.2601]], "relaxed_in": "r²SCAN+rVV10", "starting_structure": "a calculated one from the Open Quantum Materials Database"}, "values": {"r²SCAN_gap_without_the_coupling_eV": 1.25, "r²SCAN_gap_with_the_coupling_eV": 0.93, "valence_top_at": "zone-boundary point k = (0, 0, 1.5)", "conduction_bottom_at": "zone-boundary point k = (0, 0, 1.5)", "valence_spin_splitting_meV": 0, "valence_spin_splitting_coefficient_α_eV_Å": 0, "conduction_spin_splitting_meV": 0, "conduction_spin_splitting_coefficient_α_eV_Å": 0}, "ground_state": {"method": "r²SCAN+rVV10", "program": "dft", "energy_above_hull_meV_per_atom": 0, "magnetic_order": "none"}, "notes_on_the_results": {"notes": ["Without the coupling, neither edge is a threefold level that lies clear of the other bands, so no split-off energy is given."]}, "run_times": {"this_property": ["r²SCAN single point, 2 runs (8 atoms): 8 s (49 k-points) and 10 s (196 k-points) on 4 vCPUs (AMD EPYC).", "r²SCAN single point with band energies, 2 runs (8 atoms, 49 k-points): 5 s (bands at 20 k-points) and 17 s (bands at 48 k-points) on 4 vCPUs.", "r²SCAN+SOC single point with band energies (8 atoms, 49 k-points, with a search for the band edges over many further k-points): 12 s on 16 vCPUs (AMD EPYC).", "Together these used 5.9 vCPU-minutes."]}}